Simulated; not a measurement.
{"formula": "RbNa2Au3As2", "space_group": "R-3m", "property": "Mössbauer parameters", "of": {"nucleus": "197Au"}, "method": {"name": "r²SCAN+rVV10", "program": "dft", "known_error": "Those of linear gold(I) were 11 to 38% too small, and those of square-planar gold(III) up to 1.9 mm/s off, most of all where the measured one is near zero."}, "notes": ["Spin–orbit coupling is left out, which can move the gradients at and beside Au. In our tests it moved some heavy elements' by next to nothing, and Bi's in Bi₂Se₃ by over half.", "The remaining notes are on the crystal's structure and ground state.", "The ground state's two gaps alone don't show whether spin–orbit coupling has inverted the bands.", "With spin–orbit coupling a gap in r²SCAN+rVV10 is usually too narrow, unless the bands are inverted, so it needn't be nearer the real one than the gap without."], "caution": "The crystal's structure or ground state is in some doubt; see the notes after the results.", "structure": {"cell": {"a": 5.815, "c": 19.708}, "sites": [["Rb", "3a", 0, 0, 0], ["Na", "6c", 0, 0, 0.417], ["Au", "9d", 0.5, 0, 0.5], ["As", "6c", 0, 0, 0.2623]], "relaxed_in": "r²SCAN+rVV10", "starting_structure": "a calculated one, made by putting other elements into a structure from the Materials Project or the Crystallography Open Database and relaxing it with the learned potential PET-OMat"}, "values": {"sites": {"Au": {"isomer_shift_mm_per_s": null, "quadrupole_splitting_mm_per_s": -4.0, "Vzz_1e21_V_per_m2": -37.6, "asymmetry": 0.12, "Vzz_axis": "towards a neighbouring As"}}}, "ground_state": {"method": "r²SCAN+rVV10", "program": "dft", "energy_above_hull_meV_per_atom": 0, "magnetic_order": "none"}, "notes_on_the_results": {"notes": ["The parameters are for atoms at rest. Velocities are for the γ ray of 77.3 keV. The splitting has the sign of eQVzz, for the ground level's tabulated quadrupole moment Q of +547 mb (Stone, IAEA, INDC(NDS)-0833, 2021).", "At Au the isomer shift comes out as +2.05 mm/s.", "By Löwdin's projections in the DFT code, Au's d orbitals hold 9.73 electrons, and dxy + dx²−y² − (dxz + dyz)/2 − dz² is +0.15, with z along the axis of Vzz. These counts move charge from anions to cations, so they compare only between sites with like neighbours, and to about 0.03 electron. A positive imbalance makes Vzz more positive, but uneven p orbitals, which aren't counted, often outweigh it.", "The isomer shift is against a source in Pt, from the density at the nucleus by a straight line that is fitted to the measured shifts of 12 sites. It misses those by nearly a fifth of their range, so the shift isn't given as a value.", "The remaining notes are on the crystal's structure and ground state.", "In r²SCAN+rVV10, a gap as narrow as this crystal's is often half the real one, or less."]}, "run_times": {"this_property": ["r²SCAN+rVV10 single point with electric field gradients (8 atoms, 200 k-points): 22 s on 4 vCPUs (Intel Xeon).", "r²SCAN+rVV10 single point (8 atoms, 200 k-points): 32 s on 4 vCPUs (Intel Xeon).", "Together these used 3.6 vCPU-minutes."]}}